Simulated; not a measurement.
{"formula": "RbAgUSe3", "space_group": "Cmcm", "property": "dielectric response", "method": {"name": "r²SCAN+rVV10 finite displacements for the vibrations and the Born charges, by forces and Berry phases, and HSE06 perturbation theory for the electronic permittivity, at 0 K, in its magnetic order", "program": "dft", "known_error": "In our tests of this method on magnetic insulators in which HSE06 gave a value, most of them with a U, the electronic permittivity was typically 5% from the measured one (12 crystals, whose mean errors reached 10%), and the static one typically 7% (15, many measured at room temperature, whose mean errors reached 21%)."}, "notes": ["The indices and the reflectance, at normal incidence, hold well below the gap and above the vibrations, and the polarisability is by Clausius and Mossotti's relation. A single permittivity is a mean over directions, and the single index and the reflectance follow from the mean electronic permittivity. The principal indices are listed lowest first, and the birefringence is their spread.", "Tensors have x along a and y in the plane of a and b, and a Born tensor is that of the atom at its site's listed position, with a row for each direction of the field. An element's sites are numbered in the structure's order.", "The listed frequencies are harmonic, at Γ and transverse, with each degenerate set given once. Stability away from Γ wasn't calculated.", "The remaining notes are on the crystal's structure and ground state.", "A partly filled 5f shell has several states in r²SCAN, and a calculation can end in one that is up to 0.1 eV per atom above the lowest, with another gap and another ranking of the magnetic orders.", "The ground state's moments on uranium are the spins alone, without the orbital moments that spin–orbit coupling brings. The real moments on uranium, and their order, may be quite different, or they may vanish.", "r²SCAN puts the filled 5f levels of uranium too high and the empty ones too low, so the real gap may be much wider than r²SCAN's.", "With spin–orbit coupling a gap in r²SCAN+rVV10 is usually too narrow, so it needn't be nearer the real one than the gap without.", "r²SCAN+rVV10 can choose the wrong magnetic order, or give one to a crystal that really has none."], "caution": "Some of these results are doubtful; see the notes after them.", "values": {"static_permittivity": 11.4, "electronic_permittivity": 5.89, "ionic_permittivity": 5.54, "refractive_index": 2.43, "principal_refractive_indices": [2.081, 2.569, 2.598], "birefringence": 0.517, "reflectance_below_the_gap": 0.173, "electronic_polarisability_Å3_per_formula_unit": 25.2, "static_permittivity_tensor": [[13.9, 0, 0], [0, 6.61, 0], [0, 0, 13.8]], "electronic_permittivity_tensor": [[6.75, 0, 0], [0, 4.33, 0], [0, 0, 6.6]], "born_charges_e": [{"site": "Rb", "mean": 1.35, "tensor": [[1.07, 0, 0], [0, 1.75, 0], [0, 0, 1.23]]}, {"site": "Ag", "mean": 0.37, "tensor": [[0.5, 0, 0], [0, 0.29, 0], [0, 0, 0.33]]}, {"site": "U", "mean": 4.46, "tensor": [[6.01, 0, 0], [0, 1.75, 0.11], [0, -0.32, 5.62]]}, {"site": "Se1", "mean": -2.08, "tensor": [[-1.24, 0, 0], [0, -0.85, 0], [0, 0, -4.14]]}, {"site": "Se2", "mean": -2.05, "tensor": [[-3.17, 0, 0], [0, -1.47, 0.08], [0, 0.28, -1.52]]}], "infrared_active_frequencies_cm-1": [41, 63, 64, 64, 71, 86, 90, 106, 134, 145, 151, 158, 160, 162, 182, 192], "permittivity_that_each_adds": [0.02, 0.05, 0.04, 0.23, 0.03, 0.52, 0.5, 0.0, 2.29, 1.18, 0.04, 0.03, 0.03, 0.43, 0.15, 0.0], "other_optical_frequencies_cm-1": [47, 48, 49, 50, 63, 63, 74, 77, 83, 132, 132, 142, 149, 156, 174, 176, 190], "highest_polar_longitudinal_frequency_cm-1": 202}, "structure": {"cell": {"a": 4.262, "b": 14.759, "c": 10.844}, "sites": [["Rb", "4c", 0, 0.2536, 0.25], ["Ag", "4c", 0, 0.5424, 0.25], ["U", "4a", 0, 0, 0], ["Se", "4c", 0, 0.9352, 0.25], ["Se", "8f", 0, 0.3731, 0.5408]], "relaxed_in": "r²SCAN+rVV10", "starting_structure": "a measured one from the Crystallography Open Database"}, "ground_state": {"method": "r²SCAN+rVV10", "program": "dft", "energy_above_hull_meV_per_atom": 0, "magnetic_order": "ferromagnetic", "kind_of_order_is_decided_in_this_method": false}, "notes_on_the_results": {"notes": ["Perturbation theory here doesn't take r²SCAN with spin, so the electronic permittivity is HSE06's, on the same structure. The field's k-mesh was a little too coarse. So HSE06's response is corrected by half of the change that PBEsol+U shows from that mesh to a converged one, since HSE06's electronic permittivity changed by about that share in our tests. Uncorrected, the mean electronic permittivity is 5.80.", "Of the 5.54 that the ions add to the mean permittivity, 2.29 comes from the vibration at 134 cm⁻¹ (kinetic energy 61% Se and 39% U), 1.18 from that at 145 cm⁻¹ (58% Se, 28% U and 14% Ag) and 0.52 from that at 86 cm⁻¹ (41% Ag, 30% U and 26% Se). The lowest vibration that adds 0.1 or more is at 64 cm⁻¹ (72% Rb and 18% U), and adds 0.23. The polar vibrations' mean frequency, weighted by what each adds and taken over inverse squares, is 115 cm⁻¹. That leaves out those under 64 cm⁻¹, which together add only 0.07.", "The lowest optical vibration's kinetic energy is 53% U, 36% Se and 11% Rb, and the highest one's 64% Se and 29% Ag.", "Spin–orbit coupling closes the gap in r²SCAN+rVV10, so these values, which leave it out, may be far off.", "Where the gap without exact exchange is narrow or closed, as it is here, HSE06's electronic permittivity can be far off.", "Whether it has a gap depends on its magnetic state, since it is a metal in at least one other that was tried.", "The structure's symmetry forbids piezoelectricity.", "A comparison in PBEsol, with a U of 4 eV on uranium, without dispersion forces, on the crystal relaxed again, gave no result. The electrons, or their response, did not reach self-consistency. That relaxation, and any run in PBEsol with phonons or Berry phases, count in this record's times, but not in its values.", "The remaining notes are on the crystal's structure and ground state.", "The magnetic order is undecided, since the lowest states are too close to rank with confidence.", "The magnetic order is in doubt, since the runs that ranked the orders may have filled the orbitals differently."]}, "run_times": {"this_property": ["r²SCAN+rVV10 finite-difference Γ-point phonons with their ground state (12 atoms, 120 k-points, spin-polarised): 18 min on 16 vCPUs (AMD EPYC).", "r²SCAN+rVV10 single point with Berry-phase polarisation, 11 runs (12 atoms, 324 k-points, spin-polarised): 4.6 to 26 min each on 16 vCPUs, summing to 2.3 h.", "r²SCAN+rVV10 single point with Berry-phase polarisation, 5 runs (12 atoms, 324 k-points, spin-polarised): 21 to 30 min each on 32 vCPUs (Intel Xeon), summing to 2.1 h.", "r²SCAN+rVV10 single point with Berry-phase polarisation, with its SCF unconverged, 5 runs (12 atoms, 324 k-points, spin-polarised): 12 to 32 min each on 16 vCPUs, summing to 1.8 h.", "HSE06 single point (12 atoms, 24 k-points, spin-polarised): 21 min on 16 vCPUs (Intel Xeon).", "HSE06 DFPT permittivity and Born charges with their ground state (12 atoms, 24 k-points, spin-polarised): 42 min on 32 vCPUs (Intel Xeon).", "PBEsol+U single point, 9 runs (12 atoms, spin-polarised): from 16 s (16 k-points, light settings) to 6.5 min (36 k-points) on 4 vCPUs, summing to 19 min.", "PBEsol+U search for the lowest filling of the orbitals, 4 runs (12 atoms, spin-polarised, light settings): from 24 s (8 k-points) to 9.7 min (10 k-points) on 4 vCPUs, summing to 16 min.", "PBEsol+U single point with band energies, 4 runs (12 atoms, spin-polarised): from 20 s (120 k-points, bands at 22 k-points) to 65 s (120 k-points, bands at 81 k-points) on 16 vCPUs, summing to 2.3 min.", "PBEsol+U DFPT permittivity and Born charges with their ground state (12 atoms, 24 k-points, spin-polarised): 2.3 min on 16 vCPUs (AMD EPYC).", "PBEsol+U DFPT permittivity and Born charges with their ground state (12 atoms, 81 k-points, 864-point k-mesh for the field's response in a reduced basis, spin-polarised): 7.9 min on 32 vCPUs (Intel Xeon).", "PBEsol+U relaxation, 4 runs (12 atoms, spin-polarised): from 86 s (36 k-points, 5 steps) to 2.5 min (48 k-points, 7 steps) on 16 vCPUs (AMD EPYC), summing to 7.8 min.", "PBEsol+U DFPT Γ-point phonons, permittivity and Born charges with their ground state, with its SCF unconverged, 2 runs (12 atoms, 48 k-points, spin-polarised): 26 to 35 min each on 16 vCPUs (Intel Xeon).", "Together these used 189 vCPU-hours."]}}